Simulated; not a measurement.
{"formula": "Ce4US5", "space_group": "I4/m", "property": "band gap", "method": {"name": "HSE06, without phonons or spin–orbit coupling", "program": "dft", "known_error": "In our tests HSE06 left no gap in two magnets that are measured to have one of about 1 eV or more."}, "notes": ["The calculation keeps the crystal's symmetry, so it could miss a gap that needs orbitals or charges to order, or atoms to pair.", "The remaining notes are on the crystal's structure and ground state.", "r²SCAN leaves the 4f electron of trivalent Ce at the Fermi level, which can make an insulator a metal. A partly filled 4f shell has several states in r²SCAN, and a calculation can end in one that is up to 0.1 eV per atom above the lowest.", "A partly filled 5f shell has several states in r²SCAN, and a calculation can end in one that is up to 0.1 eV per atom above the lowest, with another gap and another ranking of the magnetic orders. In our tests, r²SCAN's volumes for metals with moments on uranium ran from 4% too small to 7% too large.", "DFT can miss strong correlation in the 5f bands of uranium, so the real states at the Fermi level may be quite different.", "r²SCAN can give a metal moments that are too large, or that the real one lacks, and can choose the wrong order."], "caution": "The crystal's structure or ground state is in some doubt; see the notes after the results.", "values": {"band_gap_eV": 0.0}, "structure": {"cell": {"a": 9.118, "c": 5.768}, "sites": [["Ce", "8h", 0.2009, 0.4013, 0], ["U", "2a", 0, 0, 0], ["S", "2b", 0, 0, 0.5], ["S", "8h", 0.0988, 0.703, 0]], "relaxed_in": "r²SCAN", "starting_structure": "a calculated one from the Alexandria database"}, "ground_state": {"method": "r²SCAN", "program": "dft", "energy_above_hull_meV_per_atom": 12, "band_gap_eV": 0.0, "band_gap_with_spin_orbit_eV": 0.0, "magnetic_order": "antiferromagnetic"}, "notes_on_the_results": {"notes": ["The remaining notes are on the crystal's structure and ground state.", "The ground state's moments on uranium are the spins alone, without the orbital moments that spin–orbit coupling brings. The real moments on uranium, and their order, may be quite different, and in many such metals they vanish."]}, "run_times": {"this_property": ["HSE06 single point with band energies (20 atoms, 24 k-points, bands at 15 k-points, spin-polarised): 2.4 h on 32 vCPUs (AMD EPYC).", "PBEsol+U single point, with its SCF unconverged, 2 runs (20 atoms, 6 k-points, spin-polarised): 3.7 to 6.6 min each on 4 vCPUs (AMD EPYC).", "PBEsol+U single point, with its SCF unconverged (20 atoms, 6 k-points, spin-polarised): 9.3 min on 16 vCPUs (Intel Xeon).", "HSE06 single point, with its SCF unconverged, 2 runs (20 atoms, 24 k-points, spin-polarised): 4.0 to 6.0 min each on 32 vCPUs (AMD EPYC).", "PBEsol+U single point (20 atoms, 6 k-points, spin-polarised): 3.4 min on 4 vCPUs (AMD EPYC).", "HSE06 single point with band energies, with its SCF unconverged, 4 runs (20 atoms, 24 k-points, bands at 15 k-points, spin-polarised): 4.6 to 7.1 min each on 32 vCPUs (AMD EPYC), summing to 24 min.", "Together these used 99 vCPU-hours."]}}